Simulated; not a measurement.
{"formula": "Ca2Al2O5", "space_group": "Fmmm", "property": "electric field gradients and quadrupole couplings", "method": {"name": "r²SCAN", "program": "dft", "known_error": "In our tests on 74 crystals, 83 quadrupole couplings of various elements lay typically 10% from the measured ones, and within 25% four times in five, though small ones can be far off."}, "notes": ["The gradients are for atoms at rest. Vzz is the tensor's principal value of largest size. A coupling is the size of eQVzz/h, for the isotope's tabulated quadrupole moment Q (Stone, IAEA, INDC(NDS)-0833, 2021). A site's number counts its element's sites in the structure's order.", "The remaining notes are on the crystal's structure and ground state.", "The crystal lies 28 meV per atom above another structure of this formula, a measured one (COD 9002389) in space group Ima2.", "The gap in r²SCAN is typically 20 to 30% too narrow, by our tests."], "caution": "Some of these results are doubtful; see the notes after them.", "values": {"sites": {"Ca": {"Vzz_1e21_V_per_m2": -2.41, "asymmetry": 0.38, "isotope": "43Ca", "quadrupole_coupling_size_MHz": 2.38, "highest_NQR_line_MHz": 0.503}, "Al1": {"Vzz_1e21_V_per_m2": 2.96, "asymmetry": 0.38, "Vzz_axis": "towards a neighbouring O", "isotope": "27Al", "quadrupole_coupling_size_MHz": 10.5, "highest_NQR_line_MHz": 3.06}, "Al2": {"Vzz_1e21_V_per_m2": -3.31, "asymmetry": 0.83, "Vzz_axis": "along c", "isotope": "27Al", "quadrupole_coupling_size_MHz": 11.7, "highest_NQR_line_MHz": 3.19}, "O1": {"Vzz_1e21_V_per_m2": 4.43, "asymmetry": 0.17, "isotope": "17O", "quadrupole_coupling_size_MHz": 2.74, "highest_NQR_line_MHz": 0.817}, "O2": {"Vzz_1e21_V_per_m2": 3.91, "asymmetry": 0.51, "isotope": "17O", "quadrupole_coupling_size_MHz": 2.42, "highest_NQR_line_MHz": 0.694}, "O3": {"Vzz_1e21_V_per_m2": 4.28, "asymmetry": 0.15, "isotope": "17O", "quadrupole_coupling_size_MHz": 2.65, "highest_NQR_line_MHz": 0.792}, "O4": {"Vzz_1e21_V_per_m2": 4.13, "asymmetry": 0.37, "isotope": "17O", "quadrupole_coupling_size_MHz": 2.56, "highest_NQR_line_MHz": 0.747}}}, "structure": {"cell": {"a": 7.439, "b": 7.616, "c": 14.447}, "sites": [["Ca", "16m", 0, 0.227, 0.1437], ["Al", "8d", 0.25, 0, 0.25], ["Al", "8g", 0.3232, 0, 0], ["O", "8f", 0.25, 0.25, 0.25], ["O", "8h", 0, 0.3356, 0], ["O", "8i", 0, 0, 0.2619], ["O", "16n", 0.2185, 0, 0.1082]], "relaxed_in": "r²SCAN", "starting_structure": "a calculated one from the Alexandria database"}, "ground_state": {"method": "r²SCAN", "program": "dft", "energy_above_hull_meV_per_atom": 28, "magnetic_order": "none"}, "notes_on_the_results": {"notes": ["By Löwdin's projections, Al1's p orbital along the axis of Vzz holds 0.43 electrons, and the two across it 0.46 each on average; Al2's p orbital along the axis of Vzz holds 0.45 electrons, and the two across it 0.41 each on average. These counts move charge from anions to cations, so they compare only between sites with like neighbours, and to about 0.03 electron. In our tests an imbalance of under 0.2 electron followed the gradient poorly.", "Where the asymmetry is near 1, Vzz's sign and axis say little."]}, "run_times": {"this_property": ["r²SCAN single point with electric field gradients (18 atoms, 192 k-points): 13 s on 4 vCPUs (AMD EPYC).", "r²SCAN single point (18 atoms, 192 k-points): 18 s on 4 vCPUs (AMD EPYC).", "Together these used 2.1 vCPU-minutes."]}}